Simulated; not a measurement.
{"formula": "SrAu2Te2", "space_group": "I4_1/amd", "property": "electric field gradients and quadrupole couplings", "method": {"name": "r²SCAN+rVV10", "program": "dft", "known_error": "These runs use's own PAW data, which differ from the ground state's."}, "notes": ["The gradients are for atoms at rest. Vzz is the tensor's principal value of largest size. A coupling is the size of eQVzz/h, for the isotope's tabulated quadrupole moment Q (Stone, IAEA, INDC(NDS)-0833, 2021).", "Spin–orbit coupling is left out, which can move the gradients at and beside Au and Te. In our tests it moved some heavy elements' by next to nothing, and Bi's in Bi₂Se₃ by over half.", "The remaining notes are on the crystal's structure and ground state.", "The gap in r²SCAN+rVV10 is typically 20 to 30% too narrow, by our tests.", "With spin–orbit coupling a gap in r²SCAN+rVV10 is usually too narrow, so it needn't be nearer the real one than the gap without."], "structure": {"origin_choice": 2, "cell": {"a": 6.636, "c": 14.209}, "sites": [["Sr", "4a", 0, 0.75, 0.125], ["Au", "8d", 0, 0, 0.5], ["Te", "8e", 0, 0.25, 0.1102]], "relaxed_in": "r²SCAN+rVV10", "starting_structure": "a guess, made by putting other elements into a structure that a learned potential had relaxed, and scaling its cell"}, "values": {"sites": {"Sr": {"Vzz_1e21_V_per_m2": 2.91, "asymmetry": 0.0, "isotope": "87Sr", "quadrupole_coupling_size_MHz": 21.4, "highest_NQR_line_MHz": 3.57}, "Au": {"Vzz_1e21_V_per_m2": -41.5, "asymmetry": 0.19, "Vzz_axis": "towards a neighbouring Te", "isotope": "197Au", "quadrupole_coupling_size_MHz": 549, "highest_NQR_line_MHz": 276}, "Te": {"Vzz_1e21_V_per_m2": -27.6, "asymmetry": 0.15}}}, "ground_state": {"method": "r²SCAN+rVV10", "program": "dft", "energy_above_hull_meV_per_atom": 125, "magnetic_order": "none"}, "notes_on_the_results": {"notes": ["By Löwdin's projections in the DFT code, Au's d orbitals hold 9.78 electrons, and dxy + dx²−y² − (dxz + dyz)/2 − dz² is +0.15, with z along the axis of Vzz. These counts move charge from anions to cations, so they compare only between sites with like neighbours, and to about 0.03 electron. A positive imbalance makes Vzz more positive, but uneven p orbitals, which aren't counted, often outweigh it.", "The gradient at Au is less sure than the known error says. Those of linear gold(I) were 11 to 38% too small, and those of square-planar gold(III) up to 1.9 mm/s off, most of all where the measured one is near zero."]}, "run_times": {"this_property": ["r²SCAN+rVV10 single point with electric field gradients (10 atoms, 147 k-points): 24 s on 4 vCPUs (Intel Xeon).", "r²SCAN+rVV10 single point (10 atoms, 147 k-points): 26 s on 4 vCPUs (AMD EPYC).", "Together these used 3.3 vCPU-minutes."]}}